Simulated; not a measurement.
{"formula": "Mg2GaSbN4", "space_group": "Pmn2_1", "property": "band gap under pressure", "method": {"name": "r²SCAN, from cells of slightly less and more volume with the shape and atoms relaxed, at 0 K", "program": "dft", "known_error": "In our tests of r²SCAN on nine mostly stiff crystals without moments, the gap's dE/d ln V was on average 1.0 eV from the measured one and its dE/dP 7 meV per GPa, though a soft crystal's error per GPa can be many times that."}, "notes": ["The slopes leave out spin–orbit coupling, which can change them.", "The remaining notes are on the crystal's structure and ground state.", "The gap in r²SCAN is typically 20 to 30% too narrow, by our tests."], "structure": {"cell": {"a": 6.55, "b": 5.872, "c": 5.34}, "sites": [["Mg", "4b", 0.2497, 0.1658, 0], ["Ga", "2a", 0, 0.3377, 0.4949], ["Sb", "2a", 0, 0.6579, 0.9945], ["N", "2a", 0, 0.3436, 0.1298], ["N", "2a", 0, 0.6499, 0.6212], ["N", "4b", 0.2482, 0.1757, 0.6063]], "relaxed_in": "r²SCAN", "starting_structure": "a calculated one from the Alexandria database"}, "values": {"gap_slope_with_pressure_meV_per_GPa": 36.5, "gap_slope_with_log_volume_eV": -5.23, "least_direct_gap_slope_with_log_volume_eV": -5.23, "hydrostatic_bulk_modulus_GPa": 143}, "ground_state": {"method": "r²SCAN", "program": "dft", "energy_above_hull_meV_per_atom": 3, "band_gap_eV": 1.86, "band_gap_with_spin_orbit_eV": 1.86, "magnetic_order": "none"}, "notes_on_the_results": {"notes": ["With 2% less and more volume (steps of 0.02 in ln V), and the shape and atoms relaxed, the pressure changes by +2.99 and −2.74 GPa, which is a bulk modulus of 143 GPa. Each 1% of volume changes a by 0.32%, b by 0.32% and c by 0.36%.", "The r²SCAN gap changes by +105 meV when squeezed and by −104 meV when stretched, so dE/d ln V is −5.23 eV and dE/dP is 36.5 meV per GPa.", "The gap stays direct, so the least direct gap has nearly the same slope."]}, "run_times": {"this_property": ["r²SCAN relaxation in a fixed cell, 6 runs (16 atoms, 200 k-points): from 14 s (1 step) to 26 s (5 steps) on 16 vCPUs (AMD EPYC), summing to 2.0 min.", "r²SCAN single point with band energies, 3 runs (16 atoms, 48 k-points, bands at 42 k-points): 19 to 20 s each on 4 vCPUs (AMD EPYC), summing to 59 s.", "Together these used 35 vCPU-minutes."]}}